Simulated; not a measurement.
{"formula": "YbP", "space_group": "Fm-3m", "property": "the elastic constants, and the bulk, shear and Young's moduli", "method": {"name": "small strains, starting from the crystal as relaxed in SCAN", "program": "VASP 6.6.1", "run_in": "SCAN", "as_run": ["VASP strained the relaxed crystal, in SCAN."], "in_general": "The cell is strained slightly along each independent direction, its atoms are relaxed, and the elastic constants are read from the stresses, in the ground state's own method and magnetic order. The moduli are Hill's means for a dense polycrystal at 0 K. They say how a perfect crystal gives at first, and nothing of when it yields or breaks. Our DFT code, VASP or ABINIT gives the forces and stresses, and our own scripts fit the constants to them. Outside our DFT code they also relax the atoms, and they correct VASP's stress for its cutoff."}, "notes": ["VASP strained the relaxed crystal, in SCAN."], "values": {"bulk_modulus_in_GPa": null, "shear_modulus_in_GPa": null, "Young's_modulus_in_GPa": null}, "structure": {"cell": {"a": 5.578}, "sites": [["Yb", "4a", 0, 0, 0], ["P", "4b", 0.5, 0.5, 0.5]], "relaxed_in": "SCAN", "starting_structure": "a calculated one from the Materials Project"}, "notes_on_the_results": {"notes": ["Stiffness: no result. A strained cell's calculation didn't finish."]}, "run_times": {"this_calculation": ["The learned potential PET-OMat, finite-difference Hessian to precondition DFT's relaxation (4 atoms): 1 s on 4 vCPUs (Intel Xeon).", "VASP, SCAN relaxation in a fixed cell for the elastic constants, unfinished (4 atoms, 19×19×19 k-mesh, spin-polarised): 5.0 h on 32 vCPUs (AMD EPYC).", "Together these used 160 vCPU-hours."]}}